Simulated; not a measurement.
{"formula": "Ti2W3As4", "space_group": "Cm", "property": "Bader charges", "method": {"name": "r²SCAN, with Bader's analysis of the density", "program": "our DFT code", "known_error": "In our tests on over 100 crystals, our DFT code's and VASP's mean charges of an element differed by 0.01 e in the median, and by about 0.3 e at most, in perchlorates, where our DFT code's match a calculation with all the electrons."}, "notes": ["Sites are numbered by element in the order of the structure's list, and are given only where an element's atoms differ by 0.05 e or more.", "A Bader charge is not an oxidation state: in a salt it's usually smaller, and in an alloy it also counts how the atoms share the space.", "Our own script averages the atoms' charges, and gives any maximum of the density on a bond between two like atoms of a non-metal or metalloid to those atoms.", "Electrons between the atoms, as in an electride, count as an atom's unless the density has a maximum there.", "The values leave out spin–orbit coupling."], "caution": "The crystal's structure or ground state is in some doubt; see the notes after the results.", "structure": {"cell": {"a": 13.506, "b": 3.349, "c": 9.504, "beta": 134.31}, "sites": [["Ti", "2a", 0, 0, 0], ["Ti", "2a", 0.3658, 0, 0.6657], ["W", "2a", 0.0639, 0, 0.7351], ["W", "2a", 0.6725, 0, 0.607], ["W", "2a", 0.7413, 0, 0.349], ["As", "2a", 0.0842, 0, 0.3306], ["As", "2a", 0.3123, 0, 0.8956], ["As", "2a", 0.422, 0, 0.4364], ["As", "2a", 0.6451, 0, 0.0006]], "relaxed_in": "r²SCAN", "starting_structure": "a calculated one from the Alexandria database"}, "values": {"mean_charges_e": {"Ti": 1.25, "W": 0.37, "As": -0.9}, "charges_of_unlike_sites_e": {"Ti1": 1.29, "Ti2": 1.21, "W1": 0.4, "W2": 0.38, "W3": 0.32, "As1": -0.87, "As2": -0.96, "As3": -0.76, "As4": -1.03}, "mean_basin_volumes_Å3": {"Ti": 10.0, "W": 16.6, "As": 21.0}}, "ground_state": {"method": "r²SCAN", "program": "our DFT code", "energy_above_hull_meV_per_atom": 94, "magnetic_order": "none"}, "notes_on_the_results": {"notes": ["The remaining notes are on the crystal's structure and ground state.", "Another structure of this formula, one from the Materials Project in space group P4_2/m, lies 59 meV per atom below the crystal."]}, "run_times": {"this_property": ["Our DFT code, r²SCAN single point with Bader charges (9 atoms, 648 k-points): 25 s on 16 vCPUs (Intel Xeon)."]}}